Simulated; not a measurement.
{"formula": "NpO2Br2", "space_group": "I4/mmm", "property": "electric field gradients and quadrupole couplings", "method": {"name": "r²SCAN+rVV10", "program": "dft", "known_error": "In our tests on 74 crystals, none a known magnet or with a U, 83 quadrupole couplings lay typically 10% from the measured ones, but small ones can be far off, and in four salts with nearly degenerate d orbitals Fe's Mössbauer splittings were mostly 1.6 to 3 times too large."}, "notes": ["The gradients are for atoms at rest. Vzz is the tensor's principal value of largest size. A coupling is the size of eQVzz/h, for the isotope's tabulated quadrupole moment Q (Stone, IAEA, INDC(NDS)-0833, 2021).", "Spin–orbit coupling is left out, which can move the gradients at and beside Np. In our tests it moved some heavy elements' by next to nothing, and Bi's in Bi₂Se₃ by over half.", "The gradients are those of the magnetic state, whose order, uneven filling of the orbitals or slight distortion can give a site a gradient or an asymmetry that the structure's symmetry forbids. Where it makes a site's atoms differ, the largest is given. An NQR line leaves out the hyperfine field of that order, which would split it.", "The remaining notes are on the crystal's structure and ground state.", "A partly filled 5f shell has several states in r²SCAN, and a calculation can end in one that is up to 0.1 eV per atom above the lowest, with another gap and another ranking of the magnetic orders.", "The ground state's moments on neptunium are the spins alone, without the orbital moments that spin–orbit coupling brings. The real moments on neptunium, and their order, may be quite different, or they may vanish.", "r²SCAN puts the filled 5f levels of neptunium too high and the empty ones too low, so the real gap may be much wider than r²SCAN's, as it was by 1.5 to 2 eV in our tests of three dioxides.", "With spin–orbit coupling a gap in r²SCAN+rVV10 is usually too narrow, so it needn't be nearer the real one than the gap without.", "r²SCAN+rVV10 can choose the wrong magnetic order, or give one to a crystal that really has none."], "values": {"sites": {"Np": {"Vzz_1e21_V_per_m2": null}, "O": {"Vzz_1e21_V_per_m2": 4.8, "asymmetry": 0.35, "isotope": "17O", "quadrupole_coupling_size_MHz": 2.97, "highest_NQR_line_MHz": 0.871}, "Br": {"Vzz_1e21_V_per_m2": 19.1, "asymmetry": 0.0, "Vzz_axis": "along c (towards a neighbouring Np)", "isotope": "79Br", "quadrupole_coupling_size_MHz": 143, "highest_NQR_line_MHz": 71.5}}}, "structure": {"cell": {"a": 4.066, "c": 15.565}, "sites": [["Np", "2a", 0, 0, 0], ["O", "4c", 0, 0.5, 0], ["Br", "4e", 0, 0, 0.1691]], "relaxed_in": "r²SCAN+rVV10", "starting_structure": "a guess, made by putting other elements into another crystal's structure, and relaxing or resizing it with learned potentials"}, "ground_state": {"method": "r²SCAN+rVV10", "program": "dft", "energy_above_hull_meV_per_atom": 126, "magnetic_order": "antiferromagnetic"}, "notes_on_the_results": {"notes": ["In 10²¹ V/m², Vzz comes out as +31.2 (asymmetry 0.00) at Np. That isn't given as a value, since the f shell may be partly filled, and this calculation can't be relied on for which of its orbitals are filled.", "By Löwdin's projections, Br's p orbital along the axis of Vzz holds 1.57 electrons, and the two across it 1.78 each on average. These counts move charge from anions to cations, so they compare only between sites with like neighbours, and to about 0.03 electron. In our tests such counts followed large changes of a gradient, but not always those of about 10%."]}, "run_times": {"this_property": ["r²SCAN+rVV10 single point with electric field gradients (10 atoms, 200 k-points, spin-polarised): 20 s on 16 vCPUs (Intel Xeon).", "r²SCAN+rVV10 single point (10 atoms, 200 k-points, spin-polarised): 31 s on 16 vCPUs (Intel Xeon).", "Together these used 14 vCPU-minutes."]}}